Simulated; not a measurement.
{"formula": "C16H24Cl4N2Pd", "space_group": "C2", "property": "spin–orbit splittings at the band edges", "method": {"name": "r²SCAN with spin–orbit coupling", "program": "dft", "known_error": "In our tests on 11 semiconductors with no atom heavier than tellurium, r²SCAN's split-off energies were typically 5% under the measured ones (in Carrier and Wei, arXiv:cond-mat/0403409), while its gaps are usually too narrow, and its spin splittings have had only one test against measurement (Sakano et al., arXiv:1205.3005)."}, "notes": ["The bands, and so the gap, were made self-consistent with spin–orbit coupling, with no atom moved.", "Coordinates of k are in the reciprocal axes of the conventional cell.", "The remaining notes are on the crystal's structure and ground state.", "In a crystal of molecules, the gap in r²SCAN+rVV10 was typically 35 to 45% narrower than by G₀W₀ in our tests."], "structure": {"cell": {"a": 10.789, "b": 7.122, "c": 13.007, "beta": 95.74}, "sites": [["N", "4c", 0.1476, -0.0008, 0.1232], ["H", "4c", -0.0015, 0.2049, 0.3379], ["H", "4c", 0.0233, 0.9527, 0.2316], ["H", "4c", 0.0452, 0.7896, 0.5963], ["H", "4c", 0.0887, 0.1066, 0.0964], ["H", "4c", 0.0851, 0.4517, 0.4593], ["H", "4c", 0.1305, 0.542, 0.7155], ["H", "4c", 0.1292, 0.8875, 0.0736], ["H", "4c", 0.1307, 0.652, 0.211], ["H", "4c", 0.1548, 0.7284, 0.3411], ["H", "4c", 0.1877, 0.9955, 0.5084], ["H", "4c", 0.2248, 0.2515, 0.7403], ["H", "4c", 0.2378, 0.042, 0.1166], ["Pd", "2a", 0, 0.4986, 0], ["C", "4c", 0.0986, 0.223, 0.3531], ["C", "4c", 0.1245, 0.953, 0.2325], ["C", "4c", 0.1453, 0.7705, 0.6099], ["C", "4c", 0.147, 0.3612, 0.4211], ["C", "4c", 0.1747, 0.7593, 0.2624], ["C", "4c", 0.1779, 0.1062, 0.3038], ["C", "4c", 0.1934, 0.6306, 0.6769], ["C", "4c", 0.2248, 0.8859, 0.5604], ["Cl", "4c", 0.0919, 0.2688, 0.9082], ["Cl", "4c", 0.1035, 0.7301, 0.918]], "relaxed_in": "r²SCAN+rVV10", "starting_structure": "a measured one from the Crystallography Open Database"}, "values": {"r²SCAN_gap_without_the_coupling_eV": 2.09, "r²SCAN_gap_with_the_coupling_eV": 2.03, "valence_top_at": "near k = (1, 0, −0.42)", "conduction_bottom_at": "near k = (0, 0.5, 0.5)", "valence_spin_splitting_meV": 0, "valence_spin_splitting_coefficient_α_eV_Å": "under 0.05", "conduction_spin_splitting_meV": 2}, "ground_state": {"method": "r²SCAN+rVV10", "program": "dft", "energy_above_hull_meV_per_atom": 103, "magnetic_order": "none"}, "notes_on_the_results": {"notes": ["Without the coupling, the valence edge at the zone-boundary point k = (0.5, 0.5, 0) has three levels within 312 meV. With it, the second pair of levels there lies 170 meV lower than the first, and the third 401 meV lower. The closest fit to one threefold level has a split-off energy of 231 meV. That doesn't count as a value, since levels so far apart may be unrelated, and fit by chance.", "Without the coupling, the conduction edge isn't a threefold level that lies clear of the other bands, so it gets no split-off energy.", "Spins at the valence edge: the band's two branches lie within 1 meV of each other. Near the zone-boundary point k = (1, 0, −0.5) they have no splitting that is linear in k, or one with a coefficient under 0.05 eV Å. The fit gives about 0.027, which is too small to be resolved here.", "Spins at the conduction edge: the band's two branches lie 1.5 meV apart. The edge is a valley away from the k-points at which time reversal makes them meet, so it has no linear coefficient.", "The remaining notes are on the crystal's structure and ground state.", "Its volume ends 7% smaller than in the measured structure from which it began. The calculation leaves out thermal and zero-point expansion."]}, "run_times": {"this_property": ["r²SCAN single point, 2 runs (47 atoms): 9 s (24 k-points) and 18 s (96 k-points) on 16 vCPUs.", "r²SCAN single point with band energies, 2 runs (47 atoms, 24 k-points): 20 s (bands at 56 k-points) and 22 s (bands at 52 k-points) on 16 vCPUs (AMD EPYC).", "r²SCAN+SOC single point with band energies (47 atoms, 24 k-points, with a search for the band edges over many further k-points): 68 s on 16 vCPUs (AMD EPYC).", "Together these used 37 vCPU-minutes."]}}